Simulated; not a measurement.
{"formula": "RbNdMo2O8", "space_group": "Pbcn", "property": "point defect", "of": {"defect": "Mg on Nd's site"}, "method": {"name": "DD-RSH-CAM supercell at one k-point, with the atoms held where r²SCAN left them after a search in PBEsol, and corrected for its size", "program": "VASP 6.6.1, with our DFT code for the band gap and the permittivities, and pydefect 0.10.1 for the correction", "known_error": "Four deep acceptors' levels were 0.4 to 1.2 eV deeper than measured."}, "notes": ["Charges from +1 to −1 were calculated, in a supercell of 96 atoms whose images lie 9.8 Å apart. There, at one mean-value k-point, away from Γ, VASP relaxed ten defect structures with PBEsol, and then, with r²SCAN, the best at each charge that the defect held. A relaxation stops, often at its first step in the second functional, once it is predicted to gain under 4 meV more in the first or 8 meV in the second, and that gain is counted. One that runs out of steps may have up to 50 meV left. The size correction (after Kumagai and Oba) uses a static permittivity taken as 6.3 to 10.4 by axis. In our DFT code's perturbation theory with r²SCAN a polar vibration is too near zero in frequency to fix the permittivity, and that vibration is taken as real and very soft.", "This Mg has no valence electron left to give once the defect's charge is −1, so at +1 the further holes are on the host's atoms. Only the nearest neighbours are listed, so longer bonds may be left out.", "The remaining notes are on the crystal's structure and ground state.", "Nd is calculated as trivalent, with its 4f electrons held in the core, so their moment and levels are left out. Its PAW file is pslibrary's, regenerated with an added f projector that was set by agreement with VASP.", "The gap in r²SCAN is usually too narrow, but the 4f levels that are left out, above all Pr's and Tb's, can really lie inside a wide gap, and make the real one narrower still."], "caution": "Some of these results are doubtful; see the notes after them.", "values": {"host_band_gap_eV": 7.15, "stable_charges": [1, 0, -1], "transition_levels": [{"charges": "+1/0", "above_valence_band_eV": 1.84, "below_conduction_band_eV": 5.31}, {"charges": "0/-1", "above_valence_band_eV": 2.73, "below_conduction_band_eV": 4.42}]}, "structure": {"cell": {"a": 5.184, "b": 19.056, "c": 8.261}, "sites": [["Rb", "4c", 0, 0.2299, 0.25], ["Nd", "4c", 0, 0.9933, 0.25], ["Mo", "8d", 0.0197, 0.3995, 0.5158], ["O", "8d", 0.1034, 0.3156, 0.9748], ["O", "8d", 0.2348, 0.4091, 0.683], ["O", "8d", 0.2205, 0.4015, 0.3431], ["O", "8d", 0.2452, 0.4629, 0.0011]], "relaxed_in": "r²SCAN", "starting_structure": "a measured one from the Crystallography Open Database"}, "ground_state": {"method": "r²SCAN", "program": "our DFT code", "energy_above_hull_meV_per_atom": 0, "magnetic_order_without_4f_moments": "none"}, "notes_on_the_results": {"notes": ["VASP then ran DD-RSH-CAM on four of the defect's structures and on the perfect cell, with the atoms held. Those are the states that were stable in r²SCAN or might become so, and the hybrid hasn't tested any other charge. The valence-band top is the perfect cell's highest level, moved by r²SCAN's step from its k-point to the true top, and the gap of 7.1 eV is DD-RSH-CAM's by our DFT code. The 4f electrons of Nd are held in the core, so any band edge, level or trapping that they would bring is left out. DD-RSH-CAM's share of exact exchange falls from 100% at short range to 31% at long range, which is the inverse of the crystal's electronic permittivity, and is half way between at 0.4 Å. Where a band edge is made of d levels whose shell isn't full, DD-RSH-CAM's gap can be far too wide: by 1 to 3 eV in the monoxides from MnO to NiO (Liu et al., 2020, J. Phys.: Condens. Matter 32, 015502). In our tests it is 0.7 eV too wide in TiO₂, whose shell is empty, and in LiCoO₂, whose cobalt has no moment, it is 6.5 eV where HSE06 gives 4.2.", "As the Fermi level rises through the gap, the defect's charge goes from +1 to 0, then −1. (+1/0) lies 1.84 eV above the valence-band top and 5.31 eV below the conduction-band bottom. (0/−1) lies 2.73 eV above the valence-band top and 4.42 eV below the conduction-band bottom.", "Counting from the valence-band top, the study from r²SCAN's energies, in HSE06's gap of 5.1 eV, has (+1/0) unsettled at 0.19 eV; (0/−1) at 1.57 eV. That puts (0/−1) 3.56 eV below HSE06's conduction-band bottom. That study's energy at a charge of 0 isn't plain r²SCAN's, whose self-interaction tends to spread a carrier. The trapped hole's energy is taken from its orbital, as calculated in the same structure without that carrier.", "At a charge of −1, it has 6 O at 2.07 to 2.29 Å, where Nd had 8 O at 2.38 to 2.60 Å (of which 2 O are now 3.16 to 3.28 Å away), and lies 0.5 Å off the site. At a charge of 0, with one unpaired electron and 61% of the atoms' spin on one O, it has 6 O at 2.03 to 2.25 Å, where Nd had 8 O at 2.38 to 2.60 Å (of which 2 O are now 3.14 to 3.23 Å away), and lies 0.5 Å off the site. At a charge of +1, it has 6 O at 2.02 to 2.24 Å, where Nd had 8 O at 2.38 to 2.60 Å (of which 2 O are now 3.56 Å away), and lies 0.5 Å off the site, and 7 O atoms have moved 0.7 to 0.9 Å off their sites, and two O have formed a bond of 1.53 Å.", "At a charge of +1, DD-RSH-CAM leaves a force of 2.3 eV/Å, net of any in the perfect cell, on an atom, so that state might gain up to some tenths of an eV by relaxing. With self-interaction taken out, the study in r²SCAN traps a hole 1.57 eV from the valence-band top, at a charge of 0. Methods can differ by half an eV or more on such a carrier, even on one structure.", "In the study in r²SCAN, the last hole at a charge of +1 is bound hardly more deeply, if at all, than one that traps itself in the perfect crystal, which gains 0.89 eV with its self-interaction avoided. So it may belong or pass to the host, and that charge may not be stable."]}, "run_times": {"this_property": ["Our DFT code, r²SCAN DFPT permittivity and Born charges with their ground state (48 atoms, 12 k-points): 6.8 min on 16 vCPUs (Intel Xeon).", "Our DFT code, RPA@r²SCAN dielectric matrix at one q-point with its ground state (48 atoms, 2 k-points, 3,404 empty bands, 100 eV screening cutoff): 6.4 min on 16 vCPUs (Intel Xeon).", "Our DFT code, DD-RSH-CAM single point (48 atoms, 8 k-points): 7.3 min on 32 vCPUs (Intel Xeon).", "Our DFT code, DD-RSH-CAM's screened stand-in single point with band energies (48 atoms, 8 k-points, bands at 1 k-point): 2.6 min on 32 vCPUs (AMD EPYC).", "Our DFT code, r²SCAN single point (48 atoms, 12 k-points): 31 s on 4 vCPUs (AMD EPYC).", "Our DFT code, HSE06 single point with band energies (48 atoms, 8 k-points, bands at 1 k-point): 2.8 min on 32 vCPUs (AMD EPYC).", "Our DFT code, r²SCAN single point with band energies (48 atoms, 24 k-points, bands at 4 k-points): 17 s on 16 vCPUs (AMD EPYC).", "Our DFT code, r²SCAN DFPT Γ-point phonons, permittivity and Born charges with their ground state (48 atoms, 12 k-points): 29 min on 16 vCPUs (AMD EPYC).", "pydefect, finite-size charge corrections, 28 runs: 2 to 4 s each on 4 vCPUs, summing to 78 s.", "Its runs, timed or not, include those on the perfect crystal, and the semilocal search for the defect's structures."]}}